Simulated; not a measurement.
{"formula": "C11H10N2O3", "space_group": "P-1", "property": "electric field gradients and quadrupole couplings", "method": {"name": "r²SCAN+rVV10", "program": "dft", "known_error": "In our tests on 74 crystals, 83 quadrupole couplings of various elements lay typically 10% from the measured ones, and within 25% four times in five, though small ones can be far off."}, "notes": ["The gradients are for atoms at rest. Vzz is the tensor's principal value of largest size. A coupling is the size of eQVzz/h, for the isotope's tabulated quadrupole moment Q (Stone, IAEA, INDC(NDS)-0833, 2021). A site's number counts its element's sites in the structure's order.", "Our tests had no ²H, and no ¹⁴N in a molecule. Where water or a CH₃, NH₃ or NH₄ group turns, a measured coupling is an average, and can be far smaller.", "The remaining notes are on the crystal's structure and ground state.", "In a crystal of molecules, the gap in r²SCAN+rVV10 was typically 35 to 45% narrower than by G₀W₀ in our tests."], "caution": "Some of these results are doubtful; see the notes after them.", "structure": {"cell": {"a": 6.661, "b": 6.912, "c": 11.808, "alpha": 75.03, "beta": 75.14, "gamma": 67.34}, "sites": [["C", "2i", 0.0816, 0.0935, 0.1909], ["C", "2i", 0.1126, 0.7096, 0.7954], ["C", "2i", 0.1628, 0.617, 0.6868], ["C", "2i", 0.1756, 0.7485, 0.5745], ["C", "2i", 0.1997, 0.4009, 0.6924], ["C", "2i", 0.1997, 0.5811, 0.9062], ["C", "2i", 0.2052, 0.7018, 0.9939], ["C", "2i", 0.2293, 0.6674, 0.4708], ["C", "2i", 0.2552, 0.318, 0.5895], ["C", "2i", 0.2705, 0.4516, 0.4798], ["C", "2i", 0.3214, 0.0101, 0.1582], ["H", "2i", 0.0388, 0.8039, 0.0266], ["H", "2i", 0.1469, 0.9159, 0.568], ["H", "2i", 0.1865, 0.297, 0.7773], ["H", "2i", 0.2421, 0.768, 0.3844], ["H", "2i", 0.2764, 0.5888, 0.0684], ["H", "2i", 0.2882, 0.1506, 0.5945], ["H", "2i", 0.3023, 0.806, 0.9508], ["H", "2i", 0.3675, 0.091, 0.0682], ["H", "2i", 0.3816, 0.8379, 0.1638], ["H", "2i", 0.3937, 0.0525, 0.2176], ["O", "2i", 0.2633, 0.3866, 0.9255], ["O", "2i", 0.3473, 0.4786, 0.2753], ["O", "2i", 0.3661, 0.1695, 0.3842], ["N", "2i", 0.0918, 0.9493, 0.773], ["N", "2i", 0.3313, 0.3613, 0.3727]], "relaxed_in": "r²SCAN+rVV10", "starting_structure": "a measured one from the Crystallography Open Database"}, "values": {"sites": {"C1": {"Vzz_1e21_V_per_m2": 3.46, "asymmetry": 0.92}, "C2": {"Vzz_1e21_V_per_m2": 3.3, "asymmetry": 0.25}, "C3": {"Vzz_1e21_V_per_m2": 3.16, "asymmetry": 0.41}, "C4": {"Vzz_1e21_V_per_m2": 2.71, "asymmetry": 0.13}, "C5": {"Vzz_1e21_V_per_m2": 3.12, "asymmetry": 0.3}, "C6": {"Vzz_1e21_V_per_m2": 5.01, "asymmetry": 0.12}, "C7": {"Vzz_1e21_V_per_m2": -0.79, "asymmetry": 0.79}, "C8": {"Vzz_1e21_V_per_m2": 3.17, "asymmetry": 0.2}, "C9": {"Vzz_1e21_V_per_m2": 3.53, "asymmetry": 0.27}, "C10": {"Vzz_1e21_V_per_m2": -2.98, "asymmetry": 0.8}, "C11": {"Vzz_1e21_V_per_m2": 1.84, "asymmetry": 0.22}, "H1": {"Vzz_1e21_V_per_m2": 2.79, "asymmetry": 0.03, "isotope": "2H", "quadrupole_coupling_size_MHz": 0.193, "highest_NQR_line_MHz": 0.146}, "H2": {"Vzz_1e21_V_per_m2": 2.86, "asymmetry": 0.06, "isotope": "2H", "quadrupole_coupling_size_MHz": 0.198, "highest_NQR_line_MHz": 0.151}, "H3": {"Vzz_1e21_V_per_m2": 2.91, "asymmetry": 0.06, "isotope": "2H", "quadrupole_coupling_size_MHz": 0.201, "highest_NQR_line_MHz": 0.153}, "H4": {"Vzz_1e21_V_per_m2": 2.92, "asymmetry": 0.04, "isotope": "2H", "quadrupole_coupling_size_MHz": 0.202, "highest_NQR_line_MHz": 0.153}, "H5": {"Vzz_1e21_V_per_m2": 2.78, "asymmetry": 0.03, "isotope": "2H", "quadrupole_coupling_size_MHz": 0.192, "highest_NQR_line_MHz": 0.145}, "H6": {"Vzz_1e21_V_per_m2": 2.88, "asymmetry": 0.03, "isotope": "2H", "quadrupole_coupling_size_MHz": 0.199, "highest_NQR_line_MHz": 0.151}, "H7": {"Vzz_1e21_V_per_m2": 2.8, "asymmetry": 0.03, "isotope": "2H", "quadrupole_coupling_size_MHz": 0.193, "highest_NQR_line_MHz": 0.146}, "H8": {"Vzz_1e21_V_per_m2": 2.69, "asymmetry": 0.04, "isotope": "2H", "quadrupole_coupling_size_MHz": 0.186, "highest_NQR_line_MHz": 0.141}, "H9": {"Vzz_1e21_V_per_m2": 2.74, "asymmetry": 0.02, "isotope": "2H", "quadrupole_coupling_size_MHz": 0.189, "highest_NQR_line_MHz": 0.143}, "H10": {"Vzz_1e21_V_per_m2": 2.62, "asymmetry": 0.03, "isotope": "2H", "quadrupole_coupling_size_MHz": 0.181, "highest_NQR_line_MHz": 0.137}, "O1": {"Vzz_1e21_V_per_m2": -17.9, "asymmetry": 0.22, "isotope": "17O", "quadrupole_coupling_size_MHz": 11.1, "highest_NQR_line_MHz": 3.29}, "O2": {"Vzz_1e21_V_per_m2": -21.9, "asymmetry": 0.7, "isotope": "17O", "quadrupole_coupling_size_MHz": 13.6, "highest_NQR_line_MHz": 3.77}, "O3": {"Vzz_1e21_V_per_m2": -22.0, "asymmetry": 0.7, "isotope": "17O", "quadrupole_coupling_size_MHz": 13.6, "highest_NQR_line_MHz": 3.78}, "N1": {"Vzz_1e21_V_per_m2": -6.64, "asymmetry": 0.45, "Vzz_axis": "towards a neighbouring C", "isotope": "14N", "quadrupole_coupling_size_MHz": 3.28, "highest_NQR_line_MHz": 2.83}, "N2": {"Vzz_1e21_V_per_m2": -2.55, "asymmetry": 0.1, "Vzz_axis": "at 62° to its shortest bond (to O)", "isotope": "14N", "quadrupole_coupling_size_MHz": 1.26, "highest_NQR_line_MHz": 0.979}}}, "ground_state": {"method": "r²SCAN+rVV10", "program": "dft", "energy_above_hull_meV_per_atom": 397, "magnetic_order": "none"}, "notes_on_the_results": {"notes": ["By Löwdin's projections, N1's p orbital along the axis of Vzz holds 1.41 electrons, and the two across it 1.14 each on average; N2's p orbital along the axis of Vzz holds 1.13 electrons, and the two across it 1.06 each on average. These counts move charge from anions to cations, so they compare only between sites with like neighbours, and to about 0.03 electron. In our tests such counts followed large changes of a gradient, but not always those of about 10%.", "Where the asymmetry is near 1, Vzz's sign and axis say little.", "The remaining notes are on the crystal's structure and ground state.", "Its volume ends 6% smaller than in the measured structure from which it began. The calculation leaves out thermal and zero-point expansion."]}, "run_times": {"this_property": ["r²SCAN+rVV10 single point with electric field gradients (52 atoms, 90 k-points): 35 s on 16 vCPUs (Intel Xeon).", "r²SCAN+rVV10 single point (52 atoms, 90 k-points): 29 s on 16 vCPUs (Intel Xeon).", "Together these used 17 vCPU-minutes."]}}